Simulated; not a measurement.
{"formula": "MgHf3", "space_group": "I4/mmm", "property": "electric field gradients and quadrupole couplings", "method": {"name": "r²SCAN", "program": "dft", "known_error": "In our tests on 74 crystals, 83 quadrupole couplings of various elements lay typically 10% from the measured ones, and within 25% four times in five, though small ones can be far off."}, "notes": ["The gradients are for atoms at rest. Vzz is the tensor's principal value of largest size. A coupling is the size of eQVzz/h, for the isotope's tabulated quadrupole moment Q (Stone, IAEA, INDC(NDS)-0833, 2021). A site's number counts its element's sites in the structure's order.", "Spin–orbit coupling is left out, which can move the gradients at and beside Hf. In our tests it moved some heavy elements' by next to nothing, and Bi's in Bi₂Se₃ by over half."], "caution": "Some of these results are doubtful; see the notes after them.", "values": {"sites": {"Mg": {"Vzz_1e21_V_per_m2": 1.01, "asymmetry": 0.0, "Vzz_axis": "along c", "isotope": "25Mg", "quadrupole_coupling_size_MHz": 4.87, "highest_NQR_line_MHz": 1.46}, "Hf1": {"Vzz_1e21_V_per_m2": -9.28, "asymmetry": 0.0, "isotope": "177Hf", "quadrupole_coupling_size_MHz": 756, "highest_NQR_line_MHz": 162}, "Hf2": {"Vzz_1e21_V_per_m2": -0.94, "asymmetry": 0.0, "isotope": "177Hf", "quadrupole_coupling_size_MHz": 76.8, "highest_NQR_line_MHz": 16.5}}}, "structure": {"cell": {"a": 4.388, "c": 8.992}, "sites": [["Mg", "2a", 0, 0, 0], ["Hf", "2b", 0, 0, 0.5], ["Hf", "4d", 0, 0.5, 0.25]], "relaxed_in": "r²SCAN", "starting_structure": "a calculated one from the Materials Project"}, "ground_state": {"method": "r²SCAN", "program": "dft", "energy_above_hull_meV_per_atom": 102, "magnetic_order": "none"}, "notes_on_the_results": {"notes": ["At Hf1 and Hf2, a coarser mesh of k-points may change the gradient by up to a quarter, or by 0.04 × 10²¹ V/m² where it is small."]}, "run_times": {"this_property": ["r²SCAN single point with electric field gradients (4 atoms, 11,664 k-points): 17 s on 16 vCPUs (AMD EPYC).", "r²SCAN single point with electric field gradients (4 atoms, 4,800 k-points): 70 s on 4 vCPUs (Intel Xeon).", "Together these used 9.2 vCPU-minutes."]}}